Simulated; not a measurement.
{"formula": "K4Ti4OBr12", "space_group": "C2/m", "property": "refractive index and optical absorption", "method": {"name": "r²SCAN+U+rVV10 by independent particles, moved to HSE06's gap, without excitons, local fields, phonons or spin–orbit coupling", "program": "dft", "known_error": "We have no test on magnets, and in our tests on 54 other crystals with direct gaps over 1.2 eV, it missed the refractive index measured below the gap by 3% on average."}, "notes": ["In a magnet one shift for all transitions is crude, and those within an ion's own shell, which colour many such crystals, are missing.", "HSE06 can hold up moments and open a false gap in a compound that is really a metal, as many with one d electron or a mixed valence are.", "The onsets share the error of HSE06's gap. In our tests on seven magnetic oxides of Ti or V, HSE06's gap was 0.9 to 2.2 eV wider than the measured one.", "Coordinates of k are in the reciprocal axes of the conventional cell.", "The remaining notes are on the crystal's structure and ground state.", "The crystal's structure is within 0.1 Å of space group I4/m.", "In our tests on five chlorides and bromides, the gap in r²SCAN with a U was up to 1.5 eV too narrow.", "r²SCAN+U+rVV10 can choose the wrong magnetic order, or give one to a crystal that really has none.", "A U can give moments to a compound with one d electron that really has none, as it does the metal SrVO₃, and VO₂, whose ions really pair."], "structure": {"cell": {"a": 18.14, "b": 7.374, "c": 12.804, "beta": 135.04}, "sites": [["K", "4i", 0.1864, 0, 0.7736], ["K", "4i", 0.4151, 0, 0.6001], ["Ti", "4i", 0.0346, 0, 0.1906], ["Ti", "4i", 0.1563, 0, 0.1264], ["O", "2a", 0, 0, 0], ["Br", "4i", 0.0618, 0, 0.419], ["Br", "4i", 0.356, 0, 0.291], ["Br", "8j", 0.1165, 0.2456, 0.9397], ["Br", "8j", 0.1805, 0.2451, 0.2994]], "relaxed_in": "r²SCAN+U+rVV10 (U = 1.4 eV on Ti)", "starting_structure": "a guess, made by putting other elements into another crystal's structure, and relaxing or resizing it with learned potentials"}, "values": {"refractive_index_at_long_wavelengths": 1.96, "electronic_permittivity": 3.85, "refractive_index_at_589_nm": 2.16, "refractive_index_at_589_nm_by_polarisation": {"at 11° from a": 2.62, "along b": 1.87, "at 56° from c": 1.99}, "birefringence_at_long_wavelengths": 0.304, "birefringence_at_589_nm": 0.746, "abbe_number": null, "onset_of_direct_absorption_at_1_per_μm_eV": 1.97, "onset_above_band_gap_eV": 0.02, "onset_of_direct_absorption_at_10_per_μm_eV": 2.02, "direct_absorption_at_589_nm_per_μm": 30, "efficiency_of_an_ideal_solar_cell_0.5_μm_thick_by_direct_absorption_percent": 16.2}, "ground_state": {"method": "r²SCAN+U+rVV10", "program": "dft", "energy_above_hull_meV_per_atom": 0, "magnetic_order": "antiferromagnetic"}, "notes_on_the_results": {"notes": ["Every transition is moved up by 0.66 eV, which makes the least direct gap 1.97 eV, as in HSE06. That is also its band gap, to within 0.02 eV.", "The transition across r²SCAN+U+rVV10's least direct gap, at the zone-boundary point k = (1, 0, 0), is weak: its Kane energy 2|p|²/m is 0.36 eV, as a mean over polarisations. No transition at that point up to 3.0 eV higher has a mean Kane energy of 1 eV. But absorption is strong just above that gap, so the transition across the least direct gap doesn't describe the edge.", "Some polarisation reaches 1 per μm at 1.97 eV, but from 2.66 to 2.93 eV none does, and only at 3.93 eV do they all. The first polarisation lies at 14° from a and the last at 20° from a, 7° apart. In between, the strongest absorption falls back to 0.00 per μm, at 2.24 eV.", "Up to 9 eV, the mean ε₂, smoothed by 0.1 eV, has peaks of 4.0 at 2.1 eV, 0.67 at 3.0 eV, 1.4 at 4.6 eV and 3.1 at 6.9 eV.", "Light of 589 nm lies above the direct gap, so the index there is the real part of a complex one, which we haven't tested and which can change fast with the wavelength. The mean index doesn't rise from 656 nm to 486, where it is 2.35 and 1.73, so it has no Abbe number.", "The mean indices, the absorption, its onsets and the efficiency are from n and k averaged over the three principal polarisations, whose permittivities are the eigenvalues of the complex tensor. The electronic permittivity is the mean of those eigenvalues in the static limit, and so needn't be the mean index squared. At 589 nm the three polarisations have indices of 1.87, 1.99 and 2.62, and coefficients 4πk/λ of 0.19, 0.17 and 89 per μm. The onsets that are given for single polarisations are for linear ones, which needn't be these. Where the polarisations differ much, a real film or powder can be far from their mean, depending on its grains' size and orientation. Strong transitions at lower photon energies push at least one polarisation's ε₁ near or below zero there. Local fields and those transitions' lifetimes would move and weaken that resonance, so the values at this wavelength are only rough.", "Sunlight (AM1.5G) offers 15.6 mA/cm² above the band gap of 1.95 eV, of which a film 500 nm thick on a mirror, with no reflection at its front, absorbs 10.7. With only the radiative loss of a perfect absorber with that gap, a film's efficiency would be 16.2%.", "At photon energies where a polarisation has a negative ε₁ and an ε₂ under 0.05, it reflects light and hardly absorbs it, so its k counts as zero in the absorption, the onsets and the efficiency. That holds for a uniform film, and for these smeared lines, which have no far tails. Lines with tails could absorb much of that light, and so could a film of very fine grains, unless all three ε₁ are negative. Counting that k would raise the efficiency from 16.2 to 17.7%.", "The remaining notes are on the crystal's structure and ground state.", "Against the structure on which the magnetic orders were first compared, the lowest one's relaxation shifts atoms by up to 0.10 Å."]}, "run_times": {"this_property": ["HSE06 single point with band energies (21 atoms, 18 k-points, bands at 5 k-points, spin-polarised): 68 s on 32 vCPUs (Intel Xeon).", "r²SCAN+U+rVV10 single point with independent-particle optics (21 atoms, 72 k-points, 214 bands, k·p interpolation between the k-points, spin-polarised): 87 s on 16 vCPUs (AMD EPYC).", "r²SCAN+U+rVV10 single point with independent-particle optics (21 atoms, 72 k-points, 1 k-point for the optics, 53 empty bands, spin-polarised): 3.2 min on 16 vCPUs (Intel Xeon).", "Together these used 1.9 vCPU-hours."]}}